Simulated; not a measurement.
{"formula": "KLuW2O8", "space_group": "C2/c", "property": "sound speeds, the Debye temperature, and rough estimates of the thermal conductivity", "method": {"name": "Christoffel's equation for sound, starting from the crystal as relaxed in PBE+U (U = 6.2 eV on W)", "program": "dft", "in_general": "The elastic constants, from strained cells in the ground state's own method, give the speeds and the Debye temperature. Cahill's model gives the conductivity of a glass, and Slack's formula a rough one for the crystal, with no scattering calculated and the anharmonicity guessed from Poisson's ratio. In our test on 51 measured crystals, with r²SCAN's elastic constants, Slack's was typically off by a factor of 2.6, either way. The ground state's own program gives the stresses. Our own scripts fit the elastic constants to them, and apply the published formulas."}, "structure": {"cell": {"a": 10.867, "b": 10.401, "c": 7.531, "beta": 131.06}, "sites": [["K", "4e", 0, 0.2049, 0.25], ["Lu", "4e", 0, 0.7753, 0.25], ["W", "8f", 0.1975, 0.4995, 0.2312], ["O", "8f", 0.0179, 0.3901, 0.9626], ["O", "8f", 0.1322, 0.0916, 0.6933], ["O", "8f", 0.1913, 0.4275, 0.4444], ["O", "8f", 0.2116, 0.1532, 0.1181]], "relaxed_in": "PBE+U (U = 6.2 eV on W)", "starting_structure": "a measured one from the Crystallography Open Database"}, "values": {"longitudinal_sound_speed_of_a_polycrystal_in_km/s": null, "shear_sound_speed_of_a_polycrystal_in_km/s": null, "Debye_mean_of_the_sound_speeds_in_km/s": null, "highest_sound_speed_in_any_direction_in_km/s": null, "lowest_sound_speed_in_any_direction_in_km/s": null, "acoustic_impedance_of_a_polycrystal_in_MRayl": null, "Debye_temperature_from_the_elastic_constants_in_K": null, "least_lattice_thermal_conductivity_at_300_K_by_Cahill's_model_in_W/(m_K)": null, "lattice_thermal_conductivity_at_300_K_by_Slack's_formula_in_W/(m_K)": null}, "notes_on_the_results": {"notes": ["Sound, from the elastic constants by the DFT code's PBE+U: there are no speeds to give.", "Elastic constants in GPa (atoms relaxed under strains of about 1%, x along a and y in the plane of a and b): C₁₁ = 113, C₁₂ = 41.0, C₁₃ = 63.9, C₂₂ = 157, C₂₃ = 73.9, C₃₃ = 163, C₄₄ = 54.8, C₅₅ = 56.6, C₆₆ = −0.2, C₁₅ = −9.6, C₂₅ = 6.0, C₃₅ = 14.1, C₄₆ = −16.6.", "The crystal is mechanically unstable, and has no moduli: a strain in the proportions ε₄ = 0.3, ε₆ = 1 lowers its energy."]}, "run_times": {"this_calculation": ["PBE+U relaxation in a fixed cell for the elastic constants, 9 runs (24 atoms, 60 k-points): from 12 s (2 steps) to 35 s (6 steps) on 16 vCPUs, summing to 3.0 min."]}}